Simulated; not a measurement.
{"formula": "CsRbFeBr4", "space_group": "P-1", "property": "electric field gradients and quadrupole couplings", "method": {"name": "r²SCAN+U+rVV10 (U = 2.5 eV on Fe)", "program": "dft", "known_error": "In our tests on 74 crystals, none a known magnet or with a U, 83 quadrupole couplings lay typically 10% from the measured ones, but small ones can be far off, and in four salts with nearly degenerate d orbitals Fe's Mössbauer splittings were mostly 1.6 to 3 times too large."}, "notes": ["The gradients are for atoms at rest. Vzz is the tensor's principal value of largest size. A coupling is the size of eQVzz/h, for the isotope's tabulated quadrupole moment Q (Stone, IAEA, INDC(NDS)-0833, 2021). A site's number counts its element's sites in the structure's order.", "The gradients are those of the magnetic state, whose order, uneven filling of the orbitals or slight distortion can give a site a gradient or an asymmetry that the structure's symmetry forbids. Where it makes a site's atoms differ, the largest is given. An NQR line leaves out the hyperfine field of that order, which would split it.", "The remaining notes are on the crystal's structure and ground state.", "In our tests on five chlorides and bromides, the gap in r²SCAN with a U was up to 1.5 eV too narrow.", "r²SCAN+U+rVV10 can choose the wrong magnetic order, or give one to a crystal that really has none.", "With a U, an order of the d orbitals can distort a crystal far more than it really does."], "caution": "Some of these results are doubtful; see the notes after them.", "values": {"sites": {"Cs": {"Vzz_1e21_V_per_m2": 2.51, "asymmetry": 0.63, "isotope": "133Cs", "quadrupole_coupling_size_MHz": 0.208, "highest_NQR_line_MHz": 0.043}, "Rb": {"Vzz_1e21_V_per_m2": -2.68, "asymmetry": 0.95, "isotope": "87Rb", "quadrupole_coupling_size_MHz": 8.64, "highest_NQR_line_MHz": 4.92}, "Fe": {"Vzz_1e21_V_per_m2": 19.1, "asymmetry": 0.11}, "Br1": {"Vzz_1e21_V_per_m2": 14.7, "asymmetry": 0.12, "Vzz_axis": "towards a neighbouring Fe", "isotope": "79Br", "quadrupole_coupling_size_MHz": 110, "highest_NQR_line_MHz": 55.0}, "Br2": {"Vzz_1e21_V_per_m2": 16.5, "asymmetry": 0.23, "Vzz_axis": "towards a neighbouring Fe", "isotope": "79Br", "quadrupole_coupling_size_MHz": 124, "highest_NQR_line_MHz": 62.3}, "Br3": {"Vzz_1e21_V_per_m2": 14.4, "asymmetry": 0.24, "Vzz_axis": "towards a neighbouring Fe", "isotope": "79Br", "quadrupole_coupling_size_MHz": 108, "highest_NQR_line_MHz": 54.3}, "Br4": {"Vzz_1e21_V_per_m2": 14.5, "asymmetry": 0.26, "Vzz_axis": "towards a neighbouring Fe", "isotope": "79Br", "quadrupole_coupling_size_MHz": 108, "highest_NQR_line_MHz": 54.8}}}, "structure": {"cell": {"a": 6.861, "b": 7.57, "c": 10.039, "alpha": 90.29, "beta": 106.86, "gamma": 90.38}, "sites": [["Cs", "2i", 0.2339, 0.2484, 0.4049], ["Rb", "2i", 0.3349, 0.7447, 0.0312], ["Fe", "2i", 0.1051, 0.247, 0.7818], ["Br", "2i", 0.1845, 0.2493, 0.0391], ["Br", "2i", 0.2523, 0.7472, 0.3515], ["Br", "2i", 0.272, 0.5101, 0.7227], ["Br", "2i", 0.2788, 0.988, 0.728]], "relaxed_in": "r²SCAN+U+rVV10 (U = 2.5 eV on Fe)", "starting_structure": "a calculated one from the Alexandria database"}, "ground_state": {"method": "r²SCAN+U+rVV10", "program": "dft", "energy_above_hull_meV_per_atom": 21, "magnetic_order": "antiferromagnetic"}, "notes_on_the_results": {"notes": ["By Löwdin's projections, Br1's p orbital along the axis of Vzz holds 1.78 electrons, and the two across it 1.93 each on average; Br2's p orbital along the axis of Vzz holds 1.76 electrons, and the two across it 1.89 each on average; Br4's p orbital along the axis of Vzz holds 1.78 electrons, and the two across it 1.89 each on average. These counts move charge from anions to cations, so they compare only between sites with like neighbours, and to about 0.03 electron. In our tests an imbalance of under 0.2 electron followed the gradient poorly.", "Where the asymmetry is near 1, Vzz's sign and axis say little.", "The remaining notes are on the crystal's structure and ground state.", "The crystal's relaxation began in space group P2_1/m with 14 atoms in the primitive cell, and didn't keep that symmetry.", "The electrons with a U may settle in several states, and this is the lowest that a search found in this cell."]}, "run_times": {"this_property": ["r²SCAN+U+rVV10 single point with electric field gradients (28 atoms, 45 k-points, spin-polarised): 60 s on 16 vCPUs (Intel Xeon).", "r²SCAN+U+rVV10 single point (28 atoms, 45 k-points, spin-polarised): 64 s on 16 vCPUs (AMD EPYC).", "Together these used 33 vCPU-minutes."]}}